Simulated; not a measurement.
{"formula": "Sr2IrGa", "space_group": "R3m", "property": "plasma frequency and Fermi velocity", "method": {"name": "r²SCAN+rVV10", "program": "The DFT code and BoltzTraP2 26.3.1", "known_error": "In our tests on 28 metals, its plasma frequencies missed the measured ones by 13% in the median and were mostly too high, most of all in the magnets Fe and FeSn, at 1.7 and 2.6 times the measured."}, "notes": ["BoltzTraP2 interpolated the bands from 1248 irreducible k-points. The sums over the Fermi surface are at 300 K, without spin–orbit coupling. The plasma frequency is Drude's, unscreened. All electrons are taken to have one mean free path λ, which isn't calculated. Correlations that make electrons heavier are left out."], "structure": {"cell": {"a": 4.289, "c": 24.413}, "sites": [["Sr", "3a", 0, 0, 0], ["Sr", "3a", 0, 0, 0.1702], ["Ir", "3a", 0, 0, 0.4182], ["Ga", "3a", 0, 0, 0.7518]], "relaxed_in": "r²SCAN+rVV10", "starting_structure": "a calculated one from the Open Quantum Materials Database"}, "values": {"plasma_frequency_eV": 3.36, "rms_fermi_velocity_1e5_m_per_s": 4.86, "resistivity_times_mean_free_path_1e-16_ohm_m2": 22.3, "lowest_plasma_frequency_eV": 2.77, "highest_plasma_frequency_eV": 3.62, "resistivity_times_mean_free_path_along_best_axis_1e-16_ohm_m2": 20.3, "resistivity_times_mean_free_path_along_worst_axis_1e-16_ohm_m2": 27.8}, "ground_state": {"method": "r²SCAN+rVV10", "program": "dft", "energy_above_hull_meV_per_atom": 0, "magnetic_order": "none"}, "notes_on_the_results": {"notes": ["The plasma frequency is 3.62 eV in the ab plane and 2.77 along c, with a root mean square of 3.36. On their own k-mesh, these sums have 0.59 states per eV and atom at the Fermi level.", "The resistivity times λ is 20.3 × 10⁻¹⁶ Ω m² in the ab plane and 27.8 along c, with a harmonic mean of 22.3."]}, "run_times": {"this_property": ["r²SCAN+rVV10 single point with band energies, 2 runs (4 atoms, 392 k-points): 15 s (bands at 66 k-points) and 31 s (bands at 169 k-points) on 4 vCPUs (AMD EPYC).", "r²SCAN+rVV10 single point with band energies, 5 runs (4 atoms, 392 k-points): from 11 s (bands at 320 k-points) to 22 s (bands at 1,248 k-points) on 16 vCPUs (AMD EPYC), summing to 76 s.", "BoltzTraP2, band interpolation and Boltzmann transport, 4 runs (4 atoms, 3 bands): from 4 s (66 irreducible k-points) to 10 s (1,248 irreducible k-points) on 4 vCPUs (Intel Xeon), summing to 25 s.", "Together these used 25 vCPU-minutes."]}}